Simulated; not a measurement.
{"formula": "C6H5Cl3Se", "space_group": "P-1", "property": "Bader charges", "method": {"name": "r²SCAN+rVV10, with Bader's analysis of the density", "program": "our DFT code", "known_error": "In our tests on over 100 crystals, our DFT code's and VASP's mean charges of an element differed by 0.01 e in the median, and by about 0.3 e at most, in perchlorates, where our DFT code's match a calculation with all the electrons."}, "notes": ["Sites are numbered by element in the order of the structure's list, and are given only where an element's atoms differ by 0.05 e or more.", "A Bader charge is not an oxidation state: in a salt it's usually smaller, and in an alloy it also counts how the atoms share the space.", "Our own script averages the atoms' charges, and gives any maximum of the density on a bond between two like atoms of a non-metal or metalloid to those atoms.", "The remaining notes are on the crystal's structure and ground state.", "The gap in r²SCAN+rVV10 is typically 20 to 30% too narrow, by our tests."], "values": {"mean_charges_e": {"C": -0.05, "H": 0.08, "Se": 1.11, "Cl": -0.4}, "charges_of_unlike_sites_e": {"C1": 0.0, "C2": -0.02, "C3": 0.01, "C4": -0.28, "C5": 0.01, "C6": -0.02, "C7": 0.0, "C8": 0.0, "C9": -0.28, "C10": 0.01, "C11": -0.02, "C12": -0.02, "Cl1": -0.37, "Cl2": -0.49, "Cl3": -0.34, "Cl4": -0.36, "Cl5": -0.5, "Cl6": -0.36}, "mean_basin_volumes_Å3": {"C": 11.0, "H": 6.2, "Se": 16.6, "Cl": 29.3}}, "structure": {"cell": {"a": 7.062, "b": 8.495, "c": 13.65, "alpha": 99.02, "beta": 92.88, "gamma": 90.56}, "sites": [["C", "2i", 0.1424, 0.2941, 0.2966], ["C", "2i", 0.1412, 0.2957, 0.3985], ["C", "2i", 0.1464, 0.1503, 0.2322], ["C", "2i", 0.1508, 0.0102, 0.2722], ["C", "2i", 0.1524, 0.0089, 0.3739], ["C", "2i", 0.1473, 0.1536, 0.437], ["C", "2i", 0.3488, 0.895, 0.7001], ["C", "2i", 0.3479, 0.5699, 0.6242], ["C", "2i", 0.3461, 0.6236, 0.7255], ["C", "2i", 0.3452, 0.7843, 0.7649], ["C", "2i", 0.3522, 0.6824, 0.5606], ["C", "2i", 0.3542, 0.8442, 0.5985], ["H", "2i", 0.1387, 0.4047, 0.2666], ["H", "2i", 0.1344, 0.4084, 0.4478], ["H", "2i", 0.1456, 0.1493, 0.1528], ["H", "2i", 0.1571, 0.8984, 0.4037], ["H", "2i", 0.1479, 0.1549, 0.5166], ["H", "2i", 0.3487, 0.021, 0.7296], ["H", "2i", 0.3469, 0.444, 0.5949], ["H", "2i", 0.3422, 0.824, 0.8441], ["H", "2i", 0.3542, 0.643, 0.4811], ["H", "2i", 0.3609, 0.9316, 0.5487], ["Se", "2i", 0.1545, 0.8081, 0.1814], ["Se", "2i", 0.349, 0.4696, 0.8178], ["Cl", "2i", 0.0988, 0.133, 0.9154], ["Cl", "2i", 0.0786, 0.3128, 0.7011], ["Cl", "2i", 0.1275, 0.5913, 0.913], ["Cl", "2i", 0.3743, 0.8921, 0.0857], ["Cl", "2i", 0.4201, 0.7166, 0.3002], ["Cl", "2i", 0.3967, 0.411, 0.0923]], "relaxed_in": "r²SCAN+rVV10", "starting_structure": "a measured one from the Crystallography Open Database"}, "ground_state": {"method": "r²SCAN+rVV10", "program": "our DFT code", "energy_above_hull_meV_per_atom": 180, "magnetic_order": "none"}, "run_times": {"this_property": ["Our DFT code, r²SCAN+rVV10 single point with Bader charges (60 atoms, 60 k-points): 43 s on 16 vCPUs (AMD EPYC)."]}}